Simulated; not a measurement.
{"formula": "ZrAgAl", "space_group": "Imma", "property": "magnetic ground state among collinear orders", "method": {"name": "r²SCAN", "program": "dft", "known_error": "On metals with no moment on V to Ni or in an f shell in our tests, it told rightly whether a magnet has a net moment or is an antiferromagnet in 4 of 7, gave moments to 7 of 18 that have no magnetic order, and made weak magnets' moments several times too large. Its competing phases and elements may have used any of our builds. Put on one zero, their energies agreed within 0.13 meV per atom in nine of ten, but about one magnetic run in fifty ended in another state."}, "notes": ["The moments are spins alone, and a site's is that within a sphere whose radius is about 0.4 of its atom's shortest bond.", "r²SCAN can give a metal moments that are too large, or that the real one lacks, and can choose the wrong order."], "caution": "Some of these results are doubtful; see the notes after them.", "values": {"magnetic_order": "ferromagnetic", "kind_of_order_is_decided_in_this_method": true, "net_moment_μB_per_formula_unit": 1.12, "magnetisation_T": 0.24, "site_moments_μB": {"Zr": 0.68, "Ag": 0.04}, "spin_polarisation_at_fermi_level_percent": -3, "list_of_orders": [{"order": "parallel spins", "energy_meV_per_magnetic_atom": 0}, {"order": "spins opposed in none of the Zr–Zr pairs at 3.25 Å, half at 3.33 Å and half at 6.17 Å", "energy_meV_per_magnetic_atom": 34}, {"order": "spins opposed in half of the Zr–Zr pairs at 3.25 Å, none at 3.33 Å and none at 6.17 Å", "energy_meV_per_magnetic_atom": 34}, {"order": "spins opposed in half of the Zr–Zr pairs at 3.25 Å, none at 3.33 Å and all at 6.17 Å", "energy_meV_per_magnetic_atom": 36}, {"order": "spins opposed in all of the Zr–Zr pairs at 3.25 Å, none at 3.33 Å and none at 6.17 Å (0.4 μB on Zr)", "energy_meV_per_magnetic_atom": 50}]}, "structure": {"cell": {"a": 5.412, "b": 5.415, "c": 7.485}, "sites": [["Zr", "4e", 0, 0.25, 0.6299], ["Ag", "4c", 0.25, 0.25, 0.25], ["Al", "4a", 0, 0, 0]], "relaxed_in": "r²SCAN", "starting_structure": "a calculated one from the Alexandria database"}, "ground_state": {"method": "r²SCAN", "program": "dft", "energy_above_hull_meV_per_atom": 30}, "notes_on_the_results": {"notes": ["By their coarse meshes of k-points, the list's energies can be several meV off.", "The polarisation is averaged over about 0.1 eV, and is negative since it favours the minority spin.", "This is the lowest state found from 12 collinear starts. The list's distances and energies, per Zr, are from rougher runs with fewer k-points, on the structure relaxed from parallel spins. With the two compared states relaxed and with the full k-points, the best other state lies 27 meV per Zr higher. The list leaves out further states, from +66 up."]}}